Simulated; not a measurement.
{"formula": "MgZnSi2As4", "space_group": "I-4", "property": "effective masses", "method": {"name": "r²SCAN without spin–orbit coupling or phonons, as the bare bands' conductivity masses, averaged over each edge's carriers at 300 K", "program": "The DFT code and BoltzTraP2 26.3.1", "known_error": "In our tests against HSE06 with spin–orbit coupling, r²SCAN's mean masses were 8% off for the electrons of 12 semiconductors and 13% off for the holes of nine, which were mostly too light."}, "notes": ["A carrier's mass is the harmonic mean over directions.", "The distance to the next band is the least at one k-point, among the states within 0.1 eV of the edge.", "The remaining notes are on the crystal's structure and ground state.", "The gap in r²SCAN is typically 20 to 30% too narrow, by our tests."], "structure": {"cell": {"a": 5.741, "c": 10.894}, "sites": [["Mg", "2a", 0, 0, 0], ["Zn", "2c", 0, 0.5, 0.25], ["Si", "2b", 0, 0, 0.5], ["Si", "2d", 0, 0.5, 0.75], ["As", "8g", 0.2253, 0.2425, 0.6283]], "relaxed_in": "r²SCAN", "starting_structure": "a calculated one from the Open Quantum Materials Database"}, "values": {"electron_mass_mₑ": 0.37, "electron_masses_by_direction_mₑ": {"in the ab plane": 0.31, "along c": 0.63}, "electron_density_of_states_mass_mₑ": 0.43, "effective_density_of_conduction_states_at_300_K_per_cm3": 7e+18, "conduction_bottom_at": "Γ", "distance_to_the_next_conduction_band_eV": 0.12, "hole_mass_mₑ": 0.41, "hole_masses_by_direction_mₑ": {"in the ab plane": 0.49, "along c": 0.3}, "hole_density_of_states_mass_mₑ": 0.43, "effective_density_of_valence_states_at_300_K_per_cm3": 7.1e+18, "valence_top_at": "Γ", "distance_to_the_next_valence_band_eV": 0.1}, "ground_state": {"method": "r²SCAN", "program": "dft", "energy_above_hull_meV_per_atom": 14, "magnetic_order": "none"}, "run_times": {"this_property": ["r²SCAN single point with band energies (8 atoms, 4×4×4 k-mesh, bands at 48 k-points): 10 s on 4 vCPUs (AMD EPYC).", "r²SCAN single point with band energies, 5 runs (8 atoms, 4×4×4 k-mesh): from 11 s (bands at 272 k-points) to 20 s (bands at 265 k-points) on 16 vCPUs, summing to 71 s.", "BoltzTraP2, band interpolation and Boltzmann transport (8 atoms, 7 bands, 812 irreducible k-points): 40 s on 4 vCPUs (AMD EPYC).", "Together these used 22 vCPU-minutes."]}}